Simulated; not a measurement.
{"formula": "Co2N", "space_group": "Pnnm", "property": "phonon spectrum", "method": {"name": "harmonic phonons by finite displacements in r²SCAN", "program": "The DFT code for the forces and phonopy 4.13 for the interpolation, with our own scripts for the force constants and sums", "known_error": "In our tests on crystals that r²SCAN makes magnetic metals, the highest optical frequency at Γ, without any longitudinal shift, was typically 4% from the measured one and at worst 19% (12 crystals), but it gave a stable ferromagnet (hcp Co) a large imaginary mode in two programs."}, "notes": ["The force constants are from frozen waves at 15 distinct wavevectors, on a superlattice that is at least 10 Å across.", "Its magnetic state has less symmetry than its space group, as has any distortion that comes with it, which can split modes, and where it makes two kinds of one named point, the softer is listed.", "The electrons are smeared by 0.15 eV, which weakens any anomaly that comes from the Fermi surface.", "The sums over the modes are given whether or not the crystal survives to each temperature, and leave out anharmonicity, thermal expansion, the electrons' part and the spins' part.", "The k-points can move a metal's low modes far: in our tests a denser mesh raised one by half in one metal, and made a large imaginary one real in another.", "The spectrum is that of this magnetic state, and weak moments that the real metal lacks could hide an instability.", "An instability that the Fermi surface causes between the calculated wavevectors could be missed, as could a weak one to a uniform strain.", "The Debye temperature is that of a Debye spectrum with the same mean frequency, and can lie far from the usual one, which rests on the sound waves.", "The dispersion's lines are in the reciprocal axes of the conventional cell, and run from Γ up to the wave that doubles the primitive cell. A point with * is interpolated, which is least sure for the lowest branches, and can make a real mode imaginary.", "Wavevectors q are in the reciprocal axes of the conventional cell.", "The remaining notes are on the crystal's structure and ground state.", "r²SCAN can give a metal moments that are too large, or that the real one lacks, and can choose the wrong order.", "r²SCAN puts the magnetic metals Cr, Fe and Co too low in energy beside many of their compounds, so this crystal's energy above the hull may be too high."], "caution": "Some of these results are doubtful; see the notes after them.", "values": {"has_imaginary_modes": false, "highest_frequency_cm-1": 588, "optical_frequencies_at_gamma_cm-1": [97, 187, 190, 199, 201, 204, 209, 214, 352, 454, 500, 502, 503, 572, 580], "frequencies_at_zone_boundary_cm-1": {"q = (1/2, 1/2, 1/2)": [71, 79, 149, 159, 171, 183, 194, 196, 207, 215, 285, 291, 464, 469, 543, 547, 556, 565], "q = (0, 1/2, 0)": [89, 89, 116, 116, 153, 153, 198, 198, 211, 211, 266, 266, 476, 476, 501, 501, 581, 581], "q = (0, 1/2, 1/2)": [105, 105, 152, 152, 179, 179, 198, 198, 210, 210, 286, 286, 473, 473, 554, 554, 577, 577], "q = (1/2, 0, 0)": [106, 106, 130, 130, 166, 166, 197, 197, 214, 214, 253, 253, 482, 482, 502, 502, 578, 578], "q = (1/2, 0, 1/2)": [106, 106, 146, 146, 160, 160, 198, 198, 217, 217, 277, 277, 467, 467, 555, 555, 571, 571], "q = (1/2, 1/2, 0)": [112, 112, 142, 142, 151, 151, 167, 167, 198, 198, 287, 287, 453, 453, 502, 502, 570, 570], "q = (0, 0, 1/2)": [126, 126, 145, 145, 161, 161, 205, 205, 219, 219, 277, 277, 470, 470, 546, 546, 570, 570]}, "dispersion_cm-1": {"(ζ, 0, 0)": {"ζ = 0": [0, 0, 0, 97, 187, 190, 199, 201, 204, 209, 214, 352, 454, 500, 502, 503, 572, 580], "ζ = 1/8*": [36, 36, 56, 98, 187, 189, 191, 202, 206, 210, 216, 345, 460, 499, 501, 503, 573, 583], "ζ = 1/4": [69, 71, 98, 112, 173, 182, 194, 203, 206, 213, 219, 324, 470, 495, 500, 503, 573, 588], "ζ = 3/8*": [94, 101, 106, 149, 154, 174, 197, 202, 203, 219, 225, 292, 477, 488, 500, 503, 574, 586], "ζ = 1/2": [106, 106, 130, 130, 166, 166, 197, 197, 214, 214, 253, 253, 482, 482, 502, 502, 578, 578]}, "(0, ζ, 0)": {"ζ = 0": [0, 0, 0, 97, 187, 190, 199, 201, 204, 209, 214, 352, 454, 500, 502, 503, 572, 580], "ζ = 1/8*": [27, 28, 56, 97, 178, 188, 195, 201, 206, 208, 220, 345, 455, 495, 501, 507, 572, 581], "ζ = 1/4*": [54, 57, 96, 108, 163, 174, 195, 198, 207, 212, 227, 326, 461, 489, 500, 509, 573, 583], "ζ = 3/8*": [76, 85, 98, 139, 141, 163, 195, 198, 209, 212, 240, 298, 468, 483, 499, 506, 577, 584], "ζ = 1/2": [89, 89, 116, 116, 153, 153, 198, 198, 211, 211, 266, 266, 476, 476, 501, 501, 581, 581]}, "(0, 0, ζ)": {"ζ = 0": [0, 0, 0, 97, 187, 190, 199, 201, 204, 209, 214, 352, 454, 500, 502, 503, 572, 580], "ζ = 1/8*": [51, 58, 89, 102, 186, 188, 199, 200, 208, 212, 215, 344, 458, 493, 510, 518, 570, 575], "ζ = 1/4*": [95, 103, 106, 167, 178, 184, 185, 200, 213, 219, 220, 327, 465, 478, 531, 549, 562, 563], "ζ = 3/8*": [123, 124, 126, 161, 164, 174, 201, 207, 209, 223, 243, 305, 470, 470, 550, 552, 554, 570], "ζ = 1/2": [126, 126, 145, 145, 161, 161, 205, 205, 219, 219, 277, 277, 470, 470, 546, 546, 570, 570]}}, "density_of_states": {"bin_width_cm-1": 40, "percent_of_modes": [0, 1, 11, 11, 18, 15, 4, 5, 1, 0, 0, 10, 5, 8, 10]}, "mean_frequency_cm-1": 295, "mean_frequency_by_element_cm-1": {"Co": 197, "N": 492}, "debye_temperature_of_the_mean_frequency_K": 567, "widest_gap_cm-1": 91, "branch_groups": [{"branches": 12, "range_cm-1": [0, 352], "kinetic_energy_percent": {"Co": 95}}, {"branches": 6, "range_cm-1": [443, 588], "kinetic_energy_percent": {"N": 91}}], "zero_point_energy_meV_per_atom": 54.9, "vibrational_free_energy_meV_per_atom": {"50 K": 55, "100 K": 53, "200 K": 42, "298 K": 22, "600 K": -76, "1000 K": -263}, "vibrational_entropy_J_per_K_mol_atoms": {"50 K": 1.3, "100 K": 5.8, "200 K": 15.3, "298 K": 22.9, "600 K": 38.5, "1000 K": 50.9}, "isochoric_heat_capacity_J_per_K_mol_atoms": {"50 K": 3.5, "100 K": 10.1, "200 K": 17.2, "298 K": 20.5, "600 K": 23.6, "1000 K": 24.5}, "isochoric_specific_heat_at_298_K_J_per_g_K": 0.467, "mean_on_site_force_constant_N_per_m": {"Co": 163, "N": 210}, "rms_displacement_along_one_axis_at_298_K_Å": {"Co": 0.075, "N": 0.072}, "rms_displacement_along_one_axis_at_0_K_Å": {"Co": 0.042, "N": 0.053}, "rms_displacement_by_axis_at_298_K_Å": {"Co": {"a": 0.076, "b": 0.076, "c": 0.072}, "N": {"a": 0.077, "b": 0.073, "c": 0.067}}}, "structure": {"cell": {"a": 4.297, "b": 4.575, "c": 2.796}, "sites": [["Co", "4g", 0.2603, 0.3274, 0], ["N", "2a", 0, 0, 0]], "relaxed_in": "r²SCAN", "starting_structure": "a measured one from the Crystallography Open Database"}, "ground_state": {"method": "r²SCAN", "program": "dft", "energy_above_hull_meV_per_atom": 197, "magnetic_order": "antiferromagnetic"}, "notes_on_the_results": {"notes": ["The zone's boundary is listed only where a wave doubles the cell. The softest mode there has 94% of its kinetic energy on Co. Co moves furthest.", "It's calculated as a metal, without LO–TO splitting, so if the real crystal has a gap, the top of each band of modes may be too low.", "The forces are those of its calculated antiferromagnetic order at 0 K.", "The remaining notes are on the crystal's structure and ground state.", "In its magnetic order, a distortion shifts atoms by up to 0.01 Å, which is averaged out in the structure that is given."]}, "run_times": {"this_property": ["r²SCAN single point, 102 runs (spin-polarised): from 19 s (12 atoms, 768 k-points) to 19 min (24 atoms, 384 k-points) on 16 vCPUs, summing to 11 h.", "phonopy, phonon spectrum and thermal properties from given force constants (6 atoms): 1 s on 4 vCPUs (Intel Xeon).", "phonopy, phonon density of states from given force constants (6 atoms): 1 s on 4 vCPUs (Intel Xeon).", "phonopy, phonon dispersion from given force constants (6 atoms): 1 s on 4 vCPUs (Intel Xeon).", "Together these used 179 vCPU-hours."]}}